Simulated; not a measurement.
{"formula": "Y3Ni7As4", "space_group": "C2/m", "property": "relaxed structure and formation energy", "method": {"name": "r²SCAN", "program": "dft", "known_error": "On compounds other than oxides and halides in our tests, it missed measured formation enthalpies by 0.06 eV per atom and volumes by 1.6% on average. Its competing phases and elements may have used any of our builds. Put on one zero, their energies agreed within 0.13 meV per atom in nine of ten, but about one magnetic run in fifty ended in another state."}, "notes": ["A learned potential took the relaxation's first steps, and DFT finished it. No distortion of lower symmetry was looked for, except any that an order of spins or orbitals brings, so the crystal may be unstable against one.", "The hull is built from a list of measured and predicted phases of these elements, in the same method. Most of those were relaxed by a learned potential and then loosely by DFT, which in a few left the potential's cell as it was.", "In our tests the cohesive energies of 22 transition metals missed by 0.4 eV per atom on average, and a compound carries its elements' errors in proportion.", "The states at the Fermi level are averaged over about 0.1 eV.", "A label such as Y1 counts that element's sites, in the structure's order.", "The formation energy is relative to hcp Y (ferromagnetic in r²SCAN, unlike the real metal; the moments lower that metal by about 40 meV per Y atom), ferromagnetic fcc Ni and black As (not its usual form).", "Our list of phases has no other structure of this formula, so none was compared."], "structure": {"cell": {"a": 14.783, "b": 3.938, "c": 8.928, "beta": 125.69}, "sites": [["Y", "2a", 0, 0, 0], ["Y", "4i", 0.322, 0, 0.3336], ["Ni", "2c", 0, 0, 0.5], ["Ni", "4i", 0.1389, 0, 0.4018], ["Ni", "4i", 0.3101, 0, 0.973], ["Ni", "4i", 0.4969, 0, 0.7151], ["As", "4i", 0.1127, 0, 0.8279], ["As", "4i", 0.3353, 0, 0.7176]], "relaxed_in": "r²SCAN", "before_relaxation": {"source": "a calculated one from the Alexandria database", "space_group": "C2/m", "cell": {"a": 14.897, "b": 3.967, "c": 9.01, "beta": 125.8}, "sites": [["Y", "2a", 0, 0, 0], ["Y", "4i", 0.3217, 0, 0.331], ["Ni", "2c", 0, 0, 0.5], ["Ni", "4i", 0.1426, 0, 0.4059], ["Ni", "4i", 0.3111, 0, 0.9724], ["Ni", "4i", 0.4958, 0, 0.7147], ["As", "4i", 0.1125, 0, 0.8286], ["As", "4i", 0.3349, 0, 0.7185]]}}, "values": {"formation_energy_eV_per_atom": -0.768, "energy_above_hull_meV_per_atom": 79, "cohesive_energy_eV_per_atom": 4.8, "band_gap_eV": 0.0, "states_at_fermi_level_per_eV_per_atom": 0.61, "unenhanced_sommerfeld_coefficient_mJ_per_K2_per_mol_of_atoms": 1.45, "density_g_per_cm3": 7.69, "volume_Å3_per_atom": 15.08, "magnetic_order": "none", "dimensions_of_bonding": 3, "is_polar": false, "nearest_neighbours_Å": {"Ni–As": 2.37, "Y–Ni": 2.83, "Y–As": 2.85}, "neighbours": {"Y1": "6 As (2 at 2.85 and 4 at 3.00 Å) and 10 Ni (2 at 2.91, 4 at 3.20 and 4 at 3.32 Å) [YAs₆ octahedron, angles 82 to 98°]", "Y2": "10 Ni at 2.83 to 3.12 Å and 5 As (2 at 2.87, 2 at 2.92 and 1 at 3.32 Å) [1 more As at 3.70 Å]", "Ni1": "2 As at 2.38 Å (180° apart), 6 Ni (2 at 2.66 and 4 at 2.77 Å) and 4 Y at 2.91 Å", "Ni2": "3 As (2 at 2.37 and 1 at 2.61 Å), 3 Ni (2 at 2.56 and 1 at 2.66 Å) and 4 Y (2 at 2.86, 1 at 2.91 and 1 at 3.10 Å) [1 more As at 3.02 Å]", "Ni3": "4 As (1 at 2.40, 2 at 2.44 and 1 at 2.51 Å), 3 Ni (1 at 2.57 and 2 at 2.88 Å) and 5 Y (2 at 2.99, 1 at 3.12 and 2 at 3.32 Å) [NiAs₄ tetrahedron, angles 107 to 114°]", "Ni4": "3 As (1 at 2.40 and 2 at 2.41 Å), 5 Ni (2 at 2.56, 1 at 2.57 and 2 at 2.77 Å) and 4 Y (1 at 2.83, 1 at 2.95 and 2 at 3.20 Å)", "As1": "6 Ni at 2.38 to 2.44 Å and 3 Y (1 at 2.85 and 2 at 2.92 Å)", "As2": "5 Ni at 2.37 to 2.61 Å and 5 Y (2 at 2.87, 2 at 3.00 and 1 at 3.32 Å)"}, "shortest_distances_of_other_pairs_Å": {"Y–Y": 3.87}, "lowest_mixture_of_other_formulas": [{"formula": "Y6Ni20As13", "space_group": "P-6", "share_of_atoms": 0.398, "formation_energy_eV_per_atom": -0.731, "structure_is_by_analogy": true}, {"formula": "YAs", "space_group": "Fm-3m", "share_of_atoms": 0.306, "formation_energy_eV_per_atom": -1.816, "structure_is_from": "the Materials Project"}, {"formula": "Ni", "share_of_atoms": 0.296}], "energy_above_that_mixture_meV_per_atom": 79}, "notes_on_the_results": {"notes": ["Through its 6 As, Y1 shares edges with 4 Y and 10 Ni, and corners with 12 Y (Y–As–Y 113 to 140°) and 12 Ni. Through its 5 As, Y2 shares a face with 1 Ni, edges with 5 Y and 6 Ni, and corners with 6 Y (Y–As–Y 113 to 140°) and 12 Ni. Through its 2 to 4 As, each Ni shares a face with 0 to 1 Y, edges with 0 to 5 Y and 0 to 3 Ni, and corners with 4 to 6 Y and 8 to 13 Ni (Ni–As–Ni 65 to 151°).", "The relaxed crystal is itself among the listed phases, one from Alexandria.", "No lower state came from starting with parallel or opposed spins."]}, "run_times": {"relaxation_and_ground_state": ["The learned potential PET-OMat, first guess at the structure, which DFT may not use (14 atoms): 13 s on 4 vCPUs (AMD EPYC).", "r²SCAN single point, 2 runs (14 atoms): 52 s (160 k-points, light settings) and 63 s (48 k-points, spin-polarised) on 4 vCPUs (Intel Xeon).", "r²SCAN single point, 10 runs: from 17 s (14 atoms, 160 k-points, spin-polarised, light settings) to 42 s (28 atoms, 80 k-points, spin-polarised, light settings) on 16 vCPUs (Intel Xeon), summing to 4.5 min.", "r²SCAN relaxation (14 atoms, 200 k-points, 5 steps): 29 s on 16 vCPUs (Intel Xeon).", "r²SCAN single point with band energies (14 atoms, 240 k-points, bands at 315 k-points): 50 s on 16 vCPUs (Intel Xeon).", "Together these used 1.7 vCPU-hours."]}}